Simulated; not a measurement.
{"formula": "YScNi2Al4", "space_group": "Amm2", "property": "electric field gradients and quadrupole couplings", "method": {"name": "r²SCAN", "program": "our DFT code", "known_error": "In our tests on 74 crystals, 83 quadrupole couplings of various elements lay typically 10% from the measured ones, and within 25% four times in five, though small ones can be far off."}, "notes": ["The gradients are for atoms at rest. Vzz is the tensor's principal value of largest size. A coupling is the size of eQVzz/h, for the isotope's tabulated quadrupole moment Q (Stone, IAEA, INDC(NDS)-0833, 2021). A site's number counts its element's sites in the structure's order."], "caution": "Some of these results are doubtful; see the notes after them.", "structure": {"cell": {"a": 6.752, "b": 4.026, "c": 9.842}, "sites": [["Y", "2a", 0, 0, 0], ["Sc", "2b", 0.5, 0, 0.1265], ["Ni", "2a", 0, 0, 0.2783], ["Ni", "2b", 0.5, 0, 0.8533], ["Al", "4c", 0.2023, 0, 0.7154], ["Al", "4c", 0.3074, 0, 0.4082]], "relaxed_in": "r²SCAN", "starting_structure": "a calculated one from the Open Quantum Materials Database"}, "values": {"sites": {"Y": {"Vzz_1e21_V_per_m2": -6.99, "asymmetry": 0.97}, "Sc": {"Vzz_1e21_V_per_m2": -3.38, "asymmetry": 0.49, "isotope": "45Sc", "quadrupole_coupling_size_MHz": 18.0, "highest_NQR_line_MHz": 3.76}, "Ni1": {"Vzz_1e21_V_per_m2": 2.74, "asymmetry": 0.26, "isotope": "61Ni", "quadrupole_coupling_size_MHz": 10.7, "highest_NQR_line_MHz": 5.44}, "Ni2": {"Vzz_1e21_V_per_m2": 2.51, "asymmetry": 0.22, "isotope": "61Ni", "quadrupole_coupling_size_MHz": 9.85, "highest_NQR_line_MHz": 4.96}, "Al1": {"Vzz_1e21_V_per_m2": 1.65, "asymmetry": 0.14, "Vzz_axis": "at 64° to its shortest bond (to Ni)", "isotope": "27Al", "quadrupole_coupling_size_MHz": 5.86, "highest_NQR_line_MHz": 1.75}, "Al2": {"Vzz_1e21_V_per_m2": 2.4, "asymmetry": 0.17, "Vzz_axis": "along c", "isotope": "27Al", "quadrupole_coupling_size_MHz": 8.5, "highest_NQR_line_MHz": 2.53}}}, "ground_state": {"method": "r²SCAN", "program": "our DFT code", "energy_above_hull_meV_per_atom": 14, "magnetic_order": "none"}, "notes_on_the_results": {"notes": ["By Löwdin's projections, Al1's p orbital along the axis of Vzz holds 0.78 electrons, and the two across it 0.85 each on average; Al2's p orbital along the axis of Vzz holds 0.77 electrons, and the two across it 0.86 each on average. These counts move charge from anions to cations, so they compare only between sites with like neighbours, and to about 0.03 electron. In our tests an imbalance of under 0.2 electron followed the gradient poorly.", "The gradient at Ni1 and Ni2 is less sure than the known error says. In our repeats of gradients over 0.3 × 10²¹ V/m² that passed our other checks, our DFT code's and VASP's sizes differed by over a quarter at 17 of 48 sites of Ni and 12 of 44 of Ir, against 4% of all others.", "At Y, Sc, Ni1 and Ni2, a coarser mesh of k-points may change the gradient by up to a quarter, or by 0.04 × 10²¹ V/m² where it is small.", "Where the asymmetry is near 1, Vzz's sign and axis say little."]}, "run_times": {"this_property": ["Our DFT code, r²SCAN single point with electric field gradients, 2 runs (8 atoms): 19 s (1,536 k-points) and 30 s (2,880 k-points) on 16 vCPUs (AMD EPYC).", "Our DFT code, r²SCAN single point (8 atoms, 750 k-points): 45 s on 4 vCPUs (AMD EPYC).", "Together these used 16 vCPU-minutes."]}}